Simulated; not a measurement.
{"step": "Al(CH3)3* + RuF5* → Al(CH3)3F* + RuF4*", "face": "RuAl(100)", "about": "Part of a network of reactions for the thermal atomic layer deposition of RuAl on itself. The slab was cut from the crystal at rev-vdW-DF2's lattice (a = 2.993 Å), and is 8.8 Å thick, with its lowest 57% of atoms held and Al outermost. In rev-vdW-DF2 it had the lowest surface energy of 8 endings of 5 low-index faces that aren't polar, each in its smallest cell, at chemical potentials midway between those of the film's equilibria with its two neighbouring solids. In rev-vdW-DF2's tests of this slab with Cl, CO and an adatom, a finer k-mesh than the energies' moved an energy of adsorption by up to 0.02 eV (0.9%), a wider cell (where the site was the same) by 0.02 eV (0.9%), and more held layers by 0.02 eV (1.2%), where the percentages are of those energies' mean size.", "method": "Plane-wave PAW DFT in our DFT code. rev-vdW-DF2 made the structures and vibrations, from starts that learned potentials proposed, and r²SCAN+rVV10, optB88-vdW and RPBE are single points on those structures. optB88-vdW is close kin to rev-vdW-DF2, so their agreement shows little, and RPBE has no dispersion, so it binds large fragments too weakly. A star marks what is adsorbed. Each fragment is alone in its cell on a clean face, where a film that grows is crowded and rough. Energies are electronic, with no zero-point energy unless they say so. The slab is Al72Ru54, with its lowest 72 atoms held, in a cell of 1.61 nm² by 25 Å, with a dipole correction. Its k-mesh is 2×2 shifted for structures and 3×3 for energies, which are extrapolated from a Gaussian smearing of 0.2 eV. Each energy had a search for lower electronic states. rev-vdW-DF2's also tested for a magnet, and the other methods have spin only where it found one. Wavenumbers are with the slab held still, so by the reduced mass the stretch of a bond to one of its atoms is too low, by up to about half where that atom is much the lighter. Reactants and products are each at their lowest found, and apart, from runs that aren't among those timed here. For a metal complex that any cycle doses, a whole silane, H2, O2, O3 and N2O, that is only among the forms in which it lands from the gas. Atoms count as bonded within 1.22 times the sum of their covalent radii plus 0.1 Å, and hollows of different stacking aren't told apart.", "search": "The learned potential PET-MAD began 18 scans and 40 guesses with the bonds half made, and refined the lowest, which it also tried at 24 other places. Another learned potential climbed from 32 copies of the lowest tops. DFT tried 2 of the lowest paths, and a lower one may exist. Moves between sites and conformers are taken to be faster than the step. One calculator jumped between all these structures, which is the likely cause of any warning on its trajectory's energy.", "known_errors": ["Against 15 barriers of small molecules on Ru, Rh, Ir and NiAl, derived from measurements (three are those of functionals that match molecular beams, one of them RPBE), the mean absolute error was 0.41 eV (46% of the mean size) in rev-vdW-DF2, 0.50 (55%) in r²SCAN+rVV10, 0.35 (39%) in optB88-vdW and 0.16 (18%) in RPBE. On average rev-vdW-DF2 put the 7 from the gas 0.56 eV (77%) too low, the 5 splittings on the surface 0.29 eV (31%) too low and the 3 recombinations 0.28 eV (22%) too high. In rev-vdW-DF2, 29 differences between them of over 0.2 eV (0.87 on average) were 58% off, and 86% had the right sign. So rev-vdW-DF2 missed our pass mark (0.2 eV and 25%, with differences under 50% off and 85% right in sign). RPBE met it. Trends between faces are barely tested. No measured case had a halogen, a precursor or a large ligand, or was on Mo or a silicide.", "In all 26 whole reactions that were checked against tabulated enthalpies (of metal halides, carbonyls and RuO₄), all four methods put the way from the gaseous precursor to the film too far uphill, by a mean 1.6 to 1.9 eV a molecule (47% to 57% of the mean size). Their spread doesn't show this error, and how it's shared among the steps is unknown.", "A random 162 steps were searched again on PET-MAD alone, about three times as hard and from another seed. In rev-vdW-DF2 its top was over 0.1 eV lower (about 14% of a typical barrier) in 24, and that much higher in 11. Only 10 of the lower ones were converged saddles that lead to the products, and those were at most 0.5 eV lower.", "As a test of the program alone, VASP made r²SCAN+rVV10 single points on the same structures for 1099 steps of smaller fragments without spin. Its barriers differed from our DFT code's by a mean 0.004 eV (0.6% of their mean size), and by at most 0.03."], "outcome": "The top is a saddle that was converged on DFT's forces, with a negative curvature along its mode. DFT relaxations from its two sides gave the structures before and after it. Those could stop at 0.05 eV/Å, so either may be a shelf and no true minimum. It's the highest point of a path of several stages, not all of which DFT followed. This stage only stretches the bond past its limit, and the step then ends over a later saddle, 0.01 eV lower in rev-vdW-DF2.", "top_above_the_reactants_eV": {"rev-vdW-DF2": 0.31, "r²SCAN+rVV10": 0.26, "optB88-vdW": 0.28, "RPBE": 0.25, "range": "0.06 eV, 22% of their mean size (0.05 eV without RPBE)"}, "reaction_energy_eV": {"rev-vdW-DF2": -2.02, "r²SCAN+rVV10": -2.14, "optB88-vdW": -2.04, "RPBE": -1.78, "range": "0.36 eV, 18% of their mean size (0.12 eV without RPBE)", "signs": "agree"}, "rates": {"about": "By transition-state theory, at kT/h over the highest in free energy of the top and the two sides, with no tunnelling, diffusion or count of equivalent paths. Where two fragments meet, a constant is per site, and is to be multiplied by both coverages. The adsorbate's atoms vibrate harmonically on a rigid slab, with imaginary modes and those under 50 cm⁻¹ raised to that, which understates the entropy of what is loosely bound.", "°C": [200, 300, 400], "forward": {"rev-vdW-DF2_zero_point_change_to_the_top_eV": -0.05, "rev-vdW-DF2_prefactor_over_the_top_at_300_°C_per_s": "5.2e+13", "log10_rate_constant_per_s": {"rev-vdW-DF2": [10.9, 11.4, 11.8], "r²SCAN+rVV10": [11.4, 11.8, 12.2], "optB88-vdW": [11.2, 11.7, 12.1], "RPBE": [11.5, 12.0, 12.3], "range": [0.6, 0.6, 0.5], "range_without_RPBE": [0.5, 0.4, 0.4]}}, "backward": {"rev-vdW-DF2_zero_point_change_to_the_top_eV": -0.05, "rev-vdW-DF2_prefactor_over_the_top_at_300_°C_per_s": "1.7e+14", "log10_rate_constant_per_s": {"rev-vdW-DF2": [-10.2, -5.8, -2.8], "r²SCAN+rVV10": [-10.9, -6.5, -3.3], "optB88-vdW": [-10.1, -5.8, -2.8], "RPBE": [-7.0, -3.2, -0.6], "range": [3.9, 3.3, 2.7], "range_without_RPBE": [0.8, 0.7, 0.5]}}}, "in_rev-vdW-DF2": {"apart": {"Al(CH3)3*": "Al to 4 Al and 1 Ru; C to 1 Al (×2)", "RuF5*": "Ru to 4 Al and 1 Ru; F to 1 Al (×4)", "Al(CH3)3F*": "Al to 4 Al and 1 Ru; C to 1 Al (×3); F to 1 Al", "RuF4*": "Ru to 4 Al and 1 Ru; F to 1 Al (×4)"}, "along_the_path": {"before": {"eV_against_the_top_on_the_structures_mesh": -0.43, "parting_Ru14–F19_Å": 2.12, "forming_Al1–F19_Å": 4.86, "bonded": "Al to 4 Al and 1 Ru; C to 1 Al (×2); Ru to 4 Al and 1 Ru; F to 1 Al (×4)"}, "top": {"eV_against_the_top_on_the_structures_mesh": 0.0, "parting_Ru14–F19_Å": 2.44, "forming_Al1–F19_Å": 4.72, "bonded": "Al to 4 Al and 1 Ru; C to 1 Al (×2); Ru to 4 Al and 1 Ru; F to 1 Al (×4)"}, "after": {"eV_against_the_top_on_the_structures_mesh": -0.02, "parting_Ru14–F19_Å": 2.58, "forming_Al1–F19_Å": 4.65, "bonded": "Al to 4 Al and 1 Ru; C to 1 Al (×2); Ru to 4 Al and 1 Ru; F to 1 Al (×4)"}}, "at_the_top": {"bonds_to_the_slab_Å": {"Al1–Al(s)": [2.58, 2.61, 2.94, 2.99], "Al1–Ru(s)": [2.69], "C6–Al(s)": [2.23], "C10–Al(s)": [2.24], "Ru14–Al(s)": [2.71, 2.71, 2.71, 2.74], "Ru14–Ru(s)": [3.01], "F15–Al(s)": [1.78], "F17–Al(s)": [1.75], "F18–Al(s)": [1.77], "F19–Al(s)": [1.75]}, "own_bonds_Å": {"Al1–C2": 1.99, "Al1–C6": 2.1, "Al1–C10": 2.13, "Ru14–F15": 2.17, "Ru14–F16": 1.91, "Ru14–F17": 2.4, "Ru14–F18": 2.17}, "bader_charge_e": -3.6, "bader_charges_e": {"Al1": 2.12, "C2": -0.71, "C6": -0.95, "C10": -0.88, "Ru14": 0.63, "F15": -0.83, "F16": -0.58, "F17": -0.86, "F18": -0.83, "F19": -0.87}, "work_function_eV": {"clean": 3.39, "with_it": 4.7}, "d_band_centre_of_the_bonded_atoms_when_clean_eV": -1.23, "moment_of_the_cell_μB": 1.53, "largest_move_of_a_slab_atom_Å": 0.29, "wavenumbers_cm-1": "290i 62 63 67 89 101 109 113 114 128 139 142 144 151 167 171 184 191 195 220 239 254 271 320 326 433 456 471 471 490 491 518 547 560 601 612 647 663 674 1194 1207 1231 1376 1378 1388 1389 1395 1400 2897 2903 2910 2955 2957 2957 2977 3005 3011", "structure_Å": "Al1 0.00 0.00 1.73; C2 -1.20 -1.02 2.94; H3 -2.28 -0.91 2.75; H4 -1.03 -0.69 3.98; H5 -0.99 -2.11 2.91; C6 1.98 -0.17 2.41; H7 2.90 -0.76 2.22; H8 2.30 0.81 2.79; H9 1.57 -0.75 3.26; C10 -0.33 2.00 2.40; H11 0.23 1.70 3.30; H12 0.02 3.03 2.23; H13 -1.40 2.06 2.67; Ru14 4.09 -4.47 1.86; F15 4.22 -2.31 1.92; F16 4.08 -4.45 3.76; F17 6.49 -4.47 1.93; F18 4.03 -6.64 1.95; F19 1.65 -4.41 1.93; Ru(s) -0.13 -0.19 -0.95; Al(s) 2.08 -0.24 0.18; Al(s) -2.36 -0.23 0.00; Al(s) -0.14 -2.42 -0.03; Al(s) -0.16 2.05 0.16; Ru(s) 4.09 -4.46 -1.15; Al(s) 4.12 -2.33 0.15; Al(s) 6.24 -4.45 0.20; Al(s) 1.94 -4.43 0.21; Al(s) 4.08 -6.59 0.18"}}, "notes": ["Whatever has over nine atoms other than H is in a wider cell than the rest. Each energy is taken against its own cell's clean slab."], "notes_on_the_results": {"doubts": ["The minimum just before the top, with the reactants side by side, lies 0.12 eV below them apart, so the barrier from there is that much higher."]}, "run_times": ["a search for a fragment's poses with the learned potential PET-MAD (139 atoms): 931 s on 16 vCPUs (AMD EPYC).", "a search for a step's saddles with the learned potential PET-MAD (145 atoms): 2,704 s on 16 vCPUs (Intel Xeon).", "rev-vdW-DF2 search for a saddle and its ends in our DFT code, with the learned potential PET-MAD choosing the steps, 4 runs (145 atoms): 578 to 12,557 s each on 16 vCPUs (AMD EPYC).", "rev-vdW-DF2 relaxation of a slab in our DFT code (126 atoms): 84 s on 16 vCPUs (AMD EPYC).", "rev-vdW-DF2 single point on a slab in our DFT code, with a search for lower electronic states, 2 runs (126 atoms): 44 to 513 s each on 16 vCPUs (AMD EPYC).", "r²SCAN+rVV10 single point on a slab in our DFT code, with a search for lower electronic states (126 atoms): 270 s on 16 vCPUs (AMD EPYC).", "optB88-vdW single point on a slab in our DFT code, with a search for lower electronic states (126 atoms): 91 s on 16 vCPUs (AMD EPYC).", "RPBE single point on a slab in our DFT code, with a search for lower electronic states (126 atoms): 62 s on 16 vCPUs (AMD EPYC).", "searches for saddles and their ends with a learned potential, and not DFT (145 atoms): 45 s on one shared H100.", "rev-vdW-DF2 single point on a slab in our DFT code, with a search for lower electronic states (145 atoms): 396 s on 32 vCPUs (Intel Xeon).", "r²SCAN+rVV10 single point on a slab in our DFT code, with a search for lower electronic states (145 atoms): 855 s on 32 vCPUs (AMD EPYC).", "optB88-vdW single point on a slab in our DFT code, with a search for lower electronic states (145 atoms): 603 s on 32 vCPUs (Intel Xeon).", "RPBE single point on a slab in our DFT code, with a search for lower electronic states (145 atoms): 167 s on 32 vCPUs (AMD EPYC).", "rev-vdW-DF2 force constants of an adsorbate by finite differences in our DFT code, 4 runs (145 atoms): 1,172 to 1,807 s each on 16 vCPUs (AMD EPYC, Intel Xeon)."]}